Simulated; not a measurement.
{"formula": "BaSO4", "space_group": "P2_1/c", "property": "relaxed structure and formation energy", "method": {"name": "r²SCAN", "program": "dft", "known_error": "On oxides and halides in our tests, it missed measured formation enthalpies by 0.07 eV per atom and volumes by 1% on average. Its competing phases and elements may have used any of our builds. Put on one zero, their energies agreed within 0.13 meV per atom in nine of ten, but about one magnetic run in fifty ended in another state."}, "notes": ["A learned potential took the relaxation's first steps, and DFT finished it. No distortion of lower symmetry was looked for, except any that an order of spins or orbitals brings, so the crystal may be unstable against one.", "The hull is built from a list of measured and predicted phases of these elements, in the same method. Most of those were relaxed by a learned potential and then loosely by DFT, which in a few left the potential's cell as it was.", "A label such as O1 counts that element's sites, in the structure's order.", "The formation energy is relative to bcc Ba, orthorhombic S₈ and O₂ molecules.", "The gap in r²SCAN is typically 20 to 30% too narrow, by our tests."], "structure": {"cell": {"a": 6.929, "b": 7.49, "c": 8.909, "beta": 127.6}, "sites": [["Ba", "4e", 0.1837, 0.166, 0.2824], ["S", "4e", 0.2951, 0.6729, 0.1885], ["O", "4e", 0.1184, 0.6765, 0.6239], ["O", "4e", 0.2116, 0.5243, 0.2447], ["O", "4e", 0.2991, 0.6226, 0.0294], ["O", "4e", 0.4567, 0.229, 0.151]], "relaxed_in": "r²SCAN", "before_relaxation": {"source": "a calculated one from the Alexandria database", "space_group": "P2_1/c", "cell": {"a": 7.011, "b": 7.599, "c": 8.999, "beta": 127.28}, "sites": [["Ba", "4e", 0.1869, 0.1649, 0.2823], ["S", "4e", 0.2941, 0.6696, 0.1907], ["O", "4e", 0.1195, 0.68, 0.625], ["O", "4e", 0.209, 0.5238, 0.2474], ["O", "4e", 0.3017, 0.6169, 0.0346], ["O", "4e", 0.46, 0.2248, 0.1495]]}}, "values": {"formation_energy_eV_per_atom": -2.431, "energy_above_hull_meV_per_atom": 22, "cohesive_energy_eV_per_atom": 5.16, "band_gap_eV": 6.73, "gap_is_direct": false, "least_direct_gap_eV": 6.74, "density_g_per_cm3": 4.23, "volume_Å3_per_atom": 15.26, "magnetic_order": "none", "dimensions_of_bonding": 3, "is_polar": false, "nearest_neighbours_Å": {"S–O": 1.48, "Ba–O": 2.72}, "neighbours": {"Ba": "10 O at 2.72 to 3.17 Å", "S": "4 O (3 at 1.48 and 1 at 1.50 Å)", "O1": "1 S at 1.50 Å and 3 Ba (1 at 2.83, 1 at 2.87 and 1 at 2.93 Å)", "O2": "1 S at 1.48 Å and 2 Ba at 2.73 and 2.81 Å", "O3": "1 S at 1.48 Å and 3 Ba (1 at 2.83, 1 at 2.90 and 1 at 3.17 Å)", "O4": "1 S at 1.48 Å and 2 Ba at 2.72 and 2.81 Å"}, "shortest_distances_of_other_pairs_Å": {"Ba–S": 3.46}, "lowest_mixture_of_other_formulas": [{"formula": "Ba16(SO3)5(SO4)11", "space_group": "P1", "share_of_atoms": 0.948, "formation_energy_eV_per_atom": -2.42, "structure_is_from": "the Materials Project"}, {"formula": "O2", "space_group": "C2/m", "share_of_atoms": 0.052, "formation_energy_eV_per_atom": -0.028, "structure_is_from": "the Materials Project"}], "energy_above_that_mixture_meV_per_atom": -135}, "measured": ["Measured on BaSO4 (Pnma): cohesive energy 2929 kJ/mol, or 5.06 eV per atom (298 K, standard enthalpy of atomisation).", "Measured on BaSO4 (Pnma): cohesive energy 2929 kJ/mol (298.15 K, enthalpy of atomisation at 298 K).", "Measured on BaSO4 (rhombic, Pnma): density 4.5 g/cm³.", "Measured on BaSO4 (barite, Pnma): density 4.5 g/cm³ (pure).", "Measured on BaSO4 (orthorhombic, Pnma): density 4.5 g/cm³ (298 K).", "Measured on BaSO4 (Pnma): formation enthalpy -1473.2 kJ/mol (298 K).", "Measured on BaSO4 (barite, Pnma): formation enthalpy -1465 kJ/mol, or -2.531 eV/atom (298 K).", "Measured on BaSO4 (Pnma): volume 14.44 Å³/atom (diffraction).", "Measured on BaSO4 (Pnma): volume 14.45 Å³/atom (diffraction)."], "notes_on_the_results": {"notes": ["Through its 10 O, Ba shares faces with 2 Ba, edges with 4 Ba and 3 S, and corners with 2 Ba and 4 S. Through its 4 O, S shares edges with 3 Ba, and corners with 4 Ba.", "The crystal lies 22 meV per atom above another structure of this formula, a measured one (COD 8107510) in space group Pnma. That structure has a formation energy of −2.453 eV per atom and 14.5 Å³ per atom, and is listed with 24 atoms in its primitive cell. On its own mesh of k-points, that structure's gap is 7.0 eV in r²SCAN.", "No moments survive from a start with parallel spins.", "The band gap is indirect, from the zone-boundary point k = (0.5, 0, 0) to Γ. The least direct gap lies at Γ. Here k is in the reciprocal axes of the conventional cell."]}, "run_times": {"relaxation_and_ground_state": ["The learned potential PET-MAD, first guess at the structure, which DFT may not use (24 atoms): 11 s on 4 vCPUs (Intel Xeon).", "r²SCAN single point, 2 runs (24 atoms): 9 s (36 k-points, spin-polarised) and 13 s (120 k-points) on 16 vCPUs (AMD EPYC).", "r²SCAN relaxation (24 atoms, 36 k-points, 5 steps): 11 s on 16 vCPUs (AMD EPYC).", "r²SCAN single point with band energies, 2 runs (24 atoms, 36 k-points): 9 s (bands at 25 k-points) and 19 s (bands at 73 k-points) on 16 vCPUs (AMD EPYC).", "Together these used 17 vCPU-minutes."]}}